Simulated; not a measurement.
{"formula": "BaSr2O3", "space_group": "Immm", "property": "band gap under pressure", "method": {"name": "r²SCAN, from cells of slightly less and more volume with the shape and atoms relaxed, at 0 K", "program": "dft", "known_error": "In our tests of r²SCAN on nine mostly stiff crystals without moments, the gap's dE/d ln V was on average 1.0 eV from the measured one and its dE/dP 7 meV per GPa, though a soft crystal's error per GPa can be many times that."}, "notes": ["The remaining notes are on the crystal's structure and ground state.", "The gap in r²SCAN is typically 20 to 30% too narrow, by our tests."], "values": {"gap_slope_with_pressure_meV_per_GPa": -22.0, "gap_slope_with_log_volume_eV": 1.89, "least_direct_gap_slope_with_log_volume_eV": 2.31, "hydrostatic_bulk_modulus_GPa": 85.9}, "structure": {"cell": {"a": 3.726, "b": 5.301, "c": 11.267}, "sites": [["Ba", "2a", 0, 0, 0], ["Sr", "4i", 0, 0, 0.3316], ["O", "2d", 0.5, 0, 0.5], ["O", "4j", 0.5, 0, 0.1783]], "relaxed_in": "r²SCAN", "starting_structure": "a calculated one from the Alexandria database"}, "ground_state": {"method": "r²SCAN", "program": "dft", "energy_above_hull_meV_per_atom": 25, "band_gap_eV": 2.94, "magnetic_order": "none"}, "notes_on_the_results": {"notes": ["With 2% less and more volume (steps of 0.02 in ln V), and the shape and atoms relaxed, the pressure changes by +1.79 and −1.64 GPa, which is a bulk modulus of 85.9 GPa. Each 1% of volume changes a by 0.34%, b by 0.34% and c by 0.32%.", "The r²SCAN gap changes by −40 meV when squeezed and by +36 meV when stretched, so dE/d ln V is 1.89 eV and dE/dP is −22.0 meV per GPa.", "The least direct gap changes by −49 meV when squeezed and by +44 meV when stretched, so its dE/d ln V is 2.31 eV and its dE/dP is −26.9 meV per GPa."]}, "run_times": {"this_property": ["r²SCAN relaxation in a fixed cell, 6 runs (6 atoms, 320 k-points): from 8 s (1 step) to 17 s (4 steps) on 4 vCPUs (AMD EPYC), summing to 78 s.", "r²SCAN single point with band energies, 3 runs (6 atoms, 72 k-points, bands at 48 k-points): 7 to 8 s each on 4 vCPUs (AMD EPYC), summing to 22 s.", "Together these used 6.7 vCPU-minutes."]}}